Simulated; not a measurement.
{"formula": "KCdF3", "space_group": "Pnma", "property": "surface energy and band edges", "of": {"face": "(0 1 0)", "terminations": ["KF, with F at 1.79 Å beneath it as cut", "F, with Cd at 0.36 Å beneath it as cut"]}, "method": {"name": "r²SCAN on a slab, with HSE06 for the band edges that are marked so", "program": "dft", "known_error": "In our tests on ten faces, ionisation energies were on average 0.4 eV off in HSE06 and 0.8 in r²SCAN, and up to 1.1 and 1.7 too low (MgO), and seven faces' affinities 0.3 and 0.4 eV off on average, and up to 0.9 and 1.2; the surface energy is untested."}, "notes": ["The band edges are the crystal's own, and leave out the face's states in the gap, which either side may hold.", "The cut breaks 16.0 K–F (2.66 to 3.02 Å) and 5.3 Cd–F (2.22 Å) bonds per nm², for the two new faces together.", "The slab's two sides differ, so its energy and stress are their means, and any pair of numbers is in the order of the terminations.", "The slab is bare and stoichiometric. A learned potential (PET-OMat) chose its cut and starting positions, from which r²SCAN relaxed it, with its middle held. A reconstruction may have been missed.", "The remaining notes are on the crystal's structure and ground state.", "The gap of a halide in r²SCAN is typically 25 to 35% too narrow, by our tests."], "structure": {"cell": {"a": 6.178, "b": 8.632, "c": 6.064}, "sites": [["K", "4c", 0.0436, 0.25, 0.4894], ["Cd", "4a", 0, 0, 0], ["F", "4c", 0.4753, 0.25, 0.5798], ["F", "8d", 0.2088, 0.5422, 0.707]], "relaxed_in": "r²SCAN", "starting_structure": "a measured one from the Crystallography Open Database", "slab": {"atoms": 60, "thickness_A": 25.9, "surface_cell": {"a": 6.06, "b": 6.18, "gamma": 90.0}}}, "values": {"mean_surface_energy_J_per_m2": 0.47, "ionisation_energy_eV": [6.3, 6.94], "electron_affinity_eV": [2.19, 2.83], "ionisation_energy_hse06_eV": [7.29, 7.83], "electron_affinity_hse06_eV": [1.86, 2.41], "empty_surface_states_below_conduction_bottom_eV": 0.29, "mean_tensile_surface_stress_averaged_over_directions_N_per_m": 0.5, "outer_atoms_move_out_from_slab_middle_A": [{"K": -0.19, "F": -0.01}, {"F": -0.08}]}, "ground_state": {"method": "r²SCAN", "program": "dft", "energy_above_hull_meV_per_atom": 0, "magnetic_order": "none"}, "run_times": {"this_property": ["The learned potential PET-OMat, first guess at the structure, which DFT may not use (20 atoms): 9 s on 4 vCPUs (Intel Xeon).", "The learned potential PET-OMat, screening and relaxations of candidate slabs, 3 runs (at most 128 atoms): from 2.0 min (1 face) to 11 min (12 faces) on 16 vCPUs (AMD EPYC), summing to 16 min.", "r²SCAN single point, 6 runs (cell with vacuum): from 10 s (40 atoms, 12 k-points) to 71 s (60 atoms, 16 k-points) on 16 vCPUs, summing to 3.6 min.", "r²SCAN single point, 7 runs: from 16 s (20 atoms, 48 k-points) to 73 s (40 atoms, 12 k-points, cell with vacuum) on 4 vCPUs (Intel Xeon), summing to 3.6 min.", "r²SCAN relaxation in a fixed cell, 6 runs (cell with vacuum): from 14 s (60 atoms, 6 k-points, 5 steps) to 73 s (60 atoms, 9 k-points, 7 steps) on 16 vCPUs, summing to 3.1 min.", "r²SCAN single point with band energies, 3 runs (60 atoms, bands at 16 k-points, cell with vacuum): from 33 s (12 k-points) to 97 s (16 k-points) on 16 vCPUs, summing to 2.8 min.", "r²SCAN single point with band energies, 2 runs (20 atoms, bands at 1 k-point): 10 s (3×3×3 k-mesh) and 12 s (24 k-points) on 4 vCPUs (Intel Xeon).", "HSE06 single point with band energies (20 atoms, 3×3×3 k-mesh, bands at 3 k-points): 30 s on 16 vCPUs (Intel Xeon).", "HSE06 single point, 3 runs (40 atoms, 4 k-points, cell with vacuum): 23 s to 1.9 min each on 16 vCPUs, summing to 3.2 min.", "Together these used 7.9 vCPU-hours.", "These runs were for 3 cuts of its faces together."]}}